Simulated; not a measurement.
{"formula": "KReF6", "space_group": "R-3m", "property": "effective masses", "method": {"name": "r²SCAN without spin–orbit coupling or phonons, as the bare bands' conductivity masses, averaged over each edge's carriers at 300 K", "program": "The DFT code and BoltzTraP2 26.3.1"}, "notes": ["A carrier's mass is the harmonic mean over directions.", "The distance to the next band is the least at one k-point, among the states within 0.1 eV of the edge.", "The masses are averaged over magnetic domains.", "A density-of-states mass is that of one band with both spins which would hold as many carriers.", "Spin–orbit coupling on its heavy atoms can change the masses markedly.", "The moments are held in their order, which a real crystal may have lost at 300 K. Another order, even of nearly the same energy, can halve or double a heavy mass.", "Coordinates of k are in the reciprocal axes of the conventional cell.", "The remaining notes are on the crystal's structure and ground state.", "The magnetic orders were compared without spin–orbit coupling, which is strong on Re, and can change which is lowest.", "r²SCAN can choose the wrong magnetic order, or give one to a crystal that really has none."], "caution": "Some of these results are doubtful; see the notes after them.", "structure": {"cell": {"a": 7.534, "c": 7.429}, "sites": [["K", "3a", 0, 0, 0], ["Re", "3b", 0, 0, 0.5], ["F", "18h", 0.1161, 0.8839, 0.6523]], "relaxed_in": "r²SCAN", "starting_structure": "a calculated one from the Alexandria database"}, "values": {"electron_mass_mₑ": 7.6, "electron_masses_by_direction_mₑ": {"in the ab plane": 7.2, "along c": 8.3}, "electron_density_of_states_mass_mₑ": 3.8, "effective_density_of_conduction_states_at_300_K_per_cm3": 1.9e+20, "conduction_bottom_at": "zone-boundary point k = (0.5, 0.5, 0)", "distance_to_the_next_conduction_band_of_its_spin_eV": 4.56, "distance_to_the_conduction_bottom_of_the_other_spin_eV": 0.82, "hole_mass_mₑ": 20, "hole_masses_by_direction_mₑ": {"in the ab plane": 17, "along c": 27}, "hole_density_of_states_mass_mₑ": 8.6, "effective_density_of_valence_states_at_300_K_per_cm3": 6.3e+20, "valence_top_at": "zone-boundary point k = (0.5, 0.5, 0)", "distance_to_the_next_valence_band_of_its_spin_eV": 0.02, "distance_to_the_valence_top_of_the_other_spin_eV": "over 3"}, "ground_state": {"method": "r²SCAN", "program": "dft", "energy_above_hull_meV_per_atom": 0, "magnetic_order": "ferromagnetic", "kind_of_order_is_decided_in_this_method": false}, "notes_on_the_results": {"notes": ["Holes, whose edge lies at the zone-boundary point k = (0.5, 0.5, 0): 17.2 mₑ in the ab plane and 27.2 along c, with a harmonic mean of 19.6. Their density-of-states mass, that of one band with both spins which would hold as many carriers as all their valleys do, is 8.59 mₑ. At the edge's own wavevector, the next band of its spin lies 0.17 eV lower. Among the states within 0.1 eV of the edge, that vertical distance falls to about 0.02 eV. The other spin's edge lies about 3.50 eV lower.", "The gap of these bands, 0.31 eV, is well under HSE06's, 1.79, so their edges may be other states than the real ones, or have other shapes.", "The remaining notes are on the crystal's structure and ground state.", "The magnetic order is undecided, since the lowest states are too close to rank with confidence.", "A distortion to a lower symmetry strains the crystal by up to 2.2% and shifts atoms by up to 0.03 Å, which is averaged out in the structure that is given.", "Without a U, the gap in r²SCAN of a compound with moments on an open d shell can be several times too narrow."], "on_the_method": {"known_error": "We have no test on magnets or on bands as narrow as its electrons' and holes', whose masses depend strongly on the functional, and whose real carriers often hop as small polarons."}}, "run_times": {"this_property": ["r²SCAN single point with band energies, 4 runs (8 atoms, 360 k-points, spin-polarised): from 9 s (bands at 130 k-points) to 27 s (bands at 320 k-points) on 16 vCPUs, summing to 71 s.", "BoltzTraP2, band interpolation and Boltzmann transport (8 atoms, 3 bands, 236 irreducible k-points): 5 s on 4 vCPUs (AMD EPYC).", "Together these used 19 vCPU-minutes."]}}